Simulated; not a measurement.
{"title": "C (adatom) + Ge (top layer) → C (top layer) + Ge (adatom), on Ge(001)-2×1, with its path", "sort": "an adatom's exchange into the top layer", "process": "epitaxy on Ge from the vapour, or its doping, pretreatment or contamination", "equation": "C (adatom) + Ge (top layer) → C (top layer) + Ge (adatom)", "surface": "Ge(001)-2×1: rows of dimers, eight to a cell. It is clean. Before the step it holds one adatom, in the lowest place that was found outside the top layer. The displaced atom ends wherever the lowest path that was found leaves it, which needn't be its own lowest place.", "series": [{"series": "an adatom's exchange into the top layer, as the crystal changes (dopant: C; face: (001)-2×1; cover: none)", "what_changes": "the crystal", "here": "Ge"}, {"series": "an adatom's exchange into the top layer, as the dopant changes (crystal: Ge; face: (001)-2×1; cover: none)", "what_changes": "the dopant", "here": "C"}], "method": {"slab": "The slab has 7 atomic layers, and was built at the bulk's r²SCAN+rVV10 lattice constants. Its lowest two layers are held, as is the underside's ending of H. The top's reconstruction and cover were chosen, and weren't tested against others. For this record DFT relaxed all but the 64 held atoms of the slab's 145 (Ge₁₁₂CH₃₂), in a periodic cell of 16.00 by 16.00 Å at 90° (2.56 nm²) that is 22.5 Å high.", "dft": "Plane-wave PAW DFT in our DFT code, with a cutoff of 510 eV (around which the plane waves fade out), the single k-point (0.25, 0.25), Gaussian smearing of 0.02 eV and a dipole correction. Structures were converged on r²SCAN+rVV10's own forces, to 0.03 eV/Å unless a doubt says otherwise, by our optimiser, in which a learned potential only chooses the next point. Each energy is then a single point with a search for lower electronic states, magnetic ones included. The values in HSE06-D3(BJ), rev-vdW-DF2 and RPBE are such single points on r²SCAN+rVV10's structures, and not those methods' own minima or saddles. RPBE has no dispersion term, so can put a state that dispersion binds, as it does a large adsorbed molecule, far too high.", "search": "Paths were searched with the potential PET-MAD (PET-MAD-S 1.6, learned from r²SCAN without spin), with D3(BJ) added. It relaxed 32 chains of images to 8 given ends, and found 31 paths, repeats included. 2 of the lowest paths were then tried in DFT. The record gives one that runs downhill from the gas if there is one, and otherwise the lowest, preferring those without side reactions. Each saddle has a negative curvature in DFT, and was followed down on both sides. A lower path, or another reaction altogether, may exist.", "zero_point_terms": "They are harmonic, from the vibrations of 5 atoms at and around the reacting bonds, with all the others held. Each is for r²SCAN+rVV10's own states, and needn't suit a method whose value is between others.", "warnings": "The optimiser's points go through the program's interface for dynamics, which can warn of a trajectory's energy whenever the search jumps to an unrelated structure. A real change of electronic state at a given structure shows against its single point, and is then listed as a doubt."}, "known_errors": ["This sort of step hasn't been checked against measurements. Where 17 of our saddles' energies from the gas were set against experiments, mostly for small molecules on silicon and metals, r²SCAN+rVV10 was off by 0.38 eV on average (70% of their mean size), and too low in 16. On the same structures the error was 0.30 eV (55%) in rev-vdW-DF2, 0.28 eV (51%) in RPBE.", "In 94 random steps of this kind, a second search with two to four times the tries found a path more than 0.1 eV lower, or one with no barrier, in 6, where barriers averaged 1.0 eV. Six slower ones hadn't ended, and neither search can find a mechanism that wasn't among its routes.", "On our structures, mostly of non-metals, VASP's single points repeated 133 of r²SCAN+rVV10's barriers to 0.008 eV on average (1% of their mean size), and 159 reaction energies to 0.012 eV (1%). A finer k-mesh moved such values by under 0.01 eV on average (under 1%), and by 0.17 eV at most.", "Energies are electronic ones, extrapolated to no smearing, with no zero-point, thermal or entropy terms and no spin–orbit coupling. They hold for this slab and coverage, and the slab's size wasn't varied for this case."], "reacting_bonds": {"site_and_mechanism": "the C adatom takes a top Ge atom's place, and pushes it out onto the surface"}, "outcome": "Three saddles were found on the path.", "values": [{"quantity": "barrier", "definition": "The energy of saddle 2 less that of intermediate 1. It's the path's largest rise from a minimum to a later saddle. In rev-vdW-DF2 and RPBE, another of the path's saddles or minima gives a larger value, which is the one given.", "eV": {"r²SCAN+rVV10": 0.23, "HSE06-D3(BJ)": 0.29, "rev-vdW-DF2": 0.16, "RPBE": 0.18}, "agreement": "The slab's 3 methods with dispersion span 0.13 eV, or 57% of r²SCAN+rVV10's value.", "zero_point_term_to_add_eV": {"r²SCAN+rVV10": -0.02}}, {"quantity": "reverse barrier", "definition": "The energy of saddle 1 less that of intermediate 2. It's the largest such rise on the way back from the path's end.", "eV": {"r²SCAN+rVV10": 0.82, "HSE06-D3(BJ)": 0.83, "rev-vdW-DF2": 0.88, "RPBE": 1.0}, "agreement": "The slab's 3 methods with dispersion span 0.06 eV, or 7% of r²SCAN+rVV10's value.", "zero_point_term_to_add_eV": {"r²SCAN+rVV10": -0.02}}, {"quantity": "reaction energy", "definition": "The energy of the path's end less that of the surface before the step. It's negative where the step releases energy. The product is the minimum in which this path ends, and may not be the lowest.", "eV": {"r²SCAN+rVV10": -0.79, "HSE06-D3(BJ)": -0.83, "rev-vdW-DF2": -0.86, "RPBE": -0.97}, "agreement": "The slab's 3 methods with dispersion agree on the sign, and span 0.07 eV, or 9% of r²SCAN+rVV10's value. RPBE, without dispersion, has the same sign as r²SCAN+rVV10.", "zero_point_term_to_add_eV": {"r²SCAN+rVV10": 0.01}}], "rate_constants": {"about": "log₁₀ of rates in s⁻¹ over one saddle at one site, by harmonic transition-state theory. Each takes its method's energies, and r²SCAN+rVV10's quantum vibrations of the atoms that the zero-point terms cover, with those under 50 cm⁻¹ raised to that. The spread is that of the methods with dispersion. It isn't the whole error, since tunnelling, other paths, anharmonic motion and the other atoms' entropy are left out. None is given where a barrier is too low for the theory, or from a molecule that the method binds by under 3kT. They haven't been checked against measurements, and aren't rates of growth or etching.", "tables": [{"of": "From intermediate 1 over saddle 2. In rev-vdW-DF2 and RPBE another saddle or minimum gives a larger rise, so there the step is probably slower.", "rates": [{"celsius": 300, "log10_per_second": {"r²SCAN+rVV10": 10.9, "HSE06-D3(BJ)": 10.3, "rev-vdW-DF2": null, "RPBE": null}}, {"celsius": 400, "log10_per_second": {"r²SCAN+rVV10": 11.1, "HSE06-D3(BJ)": 10.7, "rev-vdW-DF2": null, "RPBE": null}}, {"celsius": 500, "log10_per_second": {"r²SCAN+rVV10": 11.4, "HSE06-D3(BJ)": 11.0, "rev-vdW-DF2": null, "RPBE": null}}]}, {"of": "Backwards from intermediate 2 over saddle 1.", "rates": [{"celsius": 300, "log10_per_second": {"r²SCAN+rVV10": 5.6, "HSE06-D3(BJ)": 5.5, "rev-vdW-DF2": 5.0, "RPBE": 4.0}, "spread_in_decades": 0.6}, {"celsius": 400, "log10_per_second": {"r²SCAN+rVV10": 6.6, "HSE06-D3(BJ)": 6.6, "rev-vdW-DF2": 6.1, "RPBE": 5.3}, "spread_in_decades": 0.5}, {"celsius": 500, "log10_per_second": {"r²SCAN+rVV10": 7.4, "HSE06-D3(BJ)": 7.4, "rev-vdW-DF2": 7.0, "RPBE": 6.2}, "spread_in_decades": 0.4}]}]}, "notes": ["HSE06-D3(BJ)'s values are less sure, since the program warned of saddle 2 and intermediate 2 (gap may close, dispersion reference change)."], "states": {"about": "All of these are r²SCAN+rVV10's, unless a key names another method. An atom's number is its place in the cell, and a bonded neighbour is any atom within about 1.3 times the sum of the covalent radii, which at a saddle can be a mere contact. Energies count from the surface before the step, with any arriving gas far away. An imaginary wavenumber is from DFT's curvature along a direction that the optimiser's model gave, so its size is a lower limit. Bader's charges are left out where their basins were doubtful, and on a slab with covalent bonds between like atoms, where their signs can mislead. Löwdin's are on another scale, and are too positive by the electrons that their orbitals miss, as their mean shows. A slab's gap and edges are those of the whole thin slab at its k-points, surface states and underside included, so they aren't the material's own. Those points omit Γ, so they can overstate even the slab's gap, and serve only to compare states. The dipole is the whole cell's, and is positive where its positive end is on top.", "in_order": [{"state": "the surface before the step", "is": "a minimum", "energy_eV": 0.0, "bonded_neighbours_Å": {"Ge7": "C145 1.87, Ge19 2.61, Ge23 2.61", "C145": "Ge8 1.83, Ge7 1.87"}, "loewdin_charges_e": {"Ge7": 0.18, "C145": -0.42, "mean of all atoms": 0.03}, "gap_eV": {"r²SCAN+rVV10": 0.68, "HSE06-D3(BJ)": 1.01}, "band_edges_from_the_vacuum_eV": {"r²SCAN+rVV10": {"highest_filled": -5.13, "lowest_empty": -4.45}, "HSE06-D3(BJ)": {"highest_filled": -5.21, "lowest_empty": -4.19}}, "dipole_e_Å": -0.18}, {"state": "the path's start", "is": "a minimum", "energy_eV": 0.0}, {"state": "saddle 1", "is": "a saddle", "energy_eV": 0.02, "imaginary_wavenumber_per_cm": 56, "bonded_neighbours_Å": {"Ge7": "C145 1.86, Ge23 2.61, Ge19 2.67", "C145": "Ge8 1.85, Ge7 1.86"}, "loewdin_charges_e": {"Ge7": 0.25, "C145": -0.47, "mean of all atoms": 0.03}, "gap_eV": {"r²SCAN+rVV10": 0.59, "HSE06-D3(BJ)": 0.9}, "dipole_e_Å": -0.13}, {"state": "intermediate 1", "is": "a minimum", "energy_eV": -0.35, "bonded_neighbours_Å": {"Ge7": "C145 1.88, Ge23 2.50", "C145": "Ge7 1.88, Ge8 1.89, Ge19 1.97"}, "loewdin_charges_e": {"Ge7": 0.31, "C145": -0.69, "mean of all atoms": 0.03}, "gap_eV": {"r²SCAN+rVV10": 0.58, "HSE06-D3(BJ)": 0.9}, "dipole_e_Å": -0.09, "other_bonds_since_the_reactants": "Ge19–C145 formed"}, {"state": "saddle 2", "is": "a saddle", "energy_eV": -0.13, "imaginary_wavenumber_per_cm": 82, "bonded_neighbours_Å": {"Ge7": "C145 1.91, Ge23 2.60", "C145": "Ge7 1.91, Ge8 1.96, Ge19 2.02, Ge23 2.44"}, "loewdin_charges_e": {"Ge7": 0.32, "C145": -0.64, "mean of all atoms": 0.03}, "gap_eV": {"r²SCAN+rVV10": 0.36, "HSE06-D3(BJ)": 0.6}, "dipole_e_Å": -0.08, "other_bonds_since_the_reactants": "Ge19–C145 formed, and Ge7–Ge19 parted"}, {"state": "intermediate 2", "is": "a minimum", "energy_eV": -0.8, "bonded_neighbours_Å": {"Ge7": "C145 2.00, Ge8 2.48, Ge23 2.89, Ge11 3.03", "C145": "Ge23 1.97, Ge19 1.98, Ge7 2.00, Ge8 2.26"}, "loewdin_charges_e": {"Ge7": 0.31, "C145": -0.69, "mean of all atoms": 0.03}, "gap_eV": {"r²SCAN+rVV10": 0.68, "HSE06-D3(BJ)": 1.02}, "dipole_e_Å": -0.08, "other_bonds_since_the_reactants": "Ge7–Ge8, Ge7–Ge11, Ge19–C145 and Ge23–C145 formed, and Ge7–Ge19 parted"}, {"state": "saddle 3", "is": "a saddle", "energy_eV": -0.7, "imaginary_wavenumber_per_cm": 36, "bonded_neighbours_Å": {"Ge7": "C145 1.98, Ge8 2.46", "C145": "Ge7 1.98, Ge19 1.99, Ge23 2.00, Ge8 2.15"}, "loewdin_charges_e": {"Ge7": 0.36, "C145": -0.71, "mean of all atoms": 0.03}, "gap_eV": {"r²SCAN+rVV10": 0.66, "HSE06-D3(BJ)": 1.01}, "dipole_e_Å": -0.08, "other_bonds_since_the_reactants": "Ge7–Ge8, Ge19–C145 and Ge23–C145 formed, and Ge7–Ge19 and Ge7–Ge23 parted"}, {"state": "the path's end", "is": "a minimum", "energy_eV": -0.79, "bonded_neighbours_Å": {"Ge7": "C145 1.99, Ge8 2.48, Ge19 2.90, Ge3 3.04", "C145": "Ge19 1.97, Ge23 1.98, Ge7 1.99, Ge8 2.27"}, "loewdin_charges_e": {"Ge7": 0.31, "C145": -0.69, "mean of all atoms": 0.03}, "gap_eV": {"r²SCAN+rVV10": 0.67, "HSE06-D3(BJ)": 1.01}, "dipole_e_Å": -0.08, "other_bonds_since_the_reactants": "Ge3–Ge7, Ge7–Ge8, Ge19–C145 and Ge23–C145 formed, and Ge7–Ge23 parted"}]}, "structures": {"about": "Positions in Å of the reacting groups and the atoms that hold them, with the vacuum along +z. The slab is periodic in its plane, so two bonded atoms may be printed a cell apart. The minima and saddles are r²SCAN+rVV10's.", "the path's start": "Ge3 9.02 -0.01 14.90; Ge7 8.00 4.00 15.88; Ge8 11.64 4.01 15.38; Ge19 8.10 2.10 14.09; Ge23 8.10 5.90 14.09; C145 9.82 4.01 15.43", "saddle 1": "Ge3 9.08 0.00 14.93; Ge7 7.83 4.12 15.89; Ge8 11.44 3.91 15.29; Ge19 8.19 2.14 14.13; Ge23 8.04 5.95 14.04; C145 9.58 3.91 15.30", "saddle 2": "Ge3 9.07 0.03 14.91; Ge7 8.26 4.89 16.27; Ge8 10.90 3.99 14.74; Ge19 8.21 2.15 14.05; Ge23 8.17 6.00 13.92; C145 8.95 3.87 14.81", "saddle 3": "Ge3 9.04 0.14 14.99; Ge7 9.05 4.00 16.73; Ge8 10.97 4.00 15.19; Ge19 8.17 2.28 14.02; Ge23 8.17 5.72 14.02; C145 8.86 4.00 14.75", "the path's end": "Ge3 9.08 0.31 15.08; Ge7 8.99 3.00 16.50; Ge8 10.95 3.92 15.28; Ge19 8.16 2.31 13.82; Ge23 8.15 5.70 14.09; C145 8.74 3.94 14.76"}, "run_times": ["relaxations with the learned potential PET-MAD and D3(BJ), 5 runs (145 atoms): 57 to 242 s each on 8 vCPUs (AMD EPYC, Intel Xeon).", "r²SCAN+rVV10 relaxation in our DFT code, with the learned potential PET-MAD choosing the steps, 7 runs (145 atoms): 89 to 376 s each on 16 vCPUs (AMD EPYC).", "r²SCAN+rVV10 single point in our DFT code, with a search for lower electronic states, 14 runs (145 atoms): 190 to 603 s each on 16 vCPUs (AMD EPYC, Intel Xeon).", "search for the step's paths with the learned potential PET-MAD and D3(BJ) (145 atoms): 1,544 s on 16 vCPUs (Intel Xeon).", "r²SCAN+rVV10 search for saddles and their ends in our DFT code, with the learned potential PET-MAD choosing the steps (145 atoms): 2,716 s on 16 vCPUs (AMD EPYC).", "rev-vdW-DF2 single point in our DFT code, with a search for lower electronic states (145 atoms): 138 s on 16 vCPUs (AMD EPYC).", "RPBE single point in our DFT code, with a search for lower electronic states (145 atoms): 164 s on 16 vCPUs (AMD EPYC).", "HSE06-D3(BJ) single point in our DFT code, with a search for lower electronic states (145 atoms): 40 s on one H200.", "rev-vdW-DF2 single points on 6 structures in our DFT code, with a search for lower electronic states (145 atoms): 1,031 s on 16 vCPUs (AMD EPYC).", "RPBE single points on 6 structures in our DFT code, with a search for lower electronic states (145 atoms): 967 s on 16 vCPUs (AMD EPYC).", "HSE06-D3(BJ) single points on 6 structures in our DFT code, with a search for lower electronic states (145 atoms): 224 s on one H200.", "r²SCAN+rVV10 force constants by finite differences in our DFT code, 7 runs (145 atoms): 706 to 887 s each on 16 vCPUs (AMD EPYC)."]}